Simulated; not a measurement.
{"title": "Cl₂ breaking its Cl–Cl bond, on a free monolayer of MoS₂, with one top S in 16 missing", "sort": "an etchant's dissociation", "process": "chemical etching, by neutral molecules or atoms in a vacuum, with no ions, light or solvent", "equation": "the surface + Cl₂(g) → Cl (held as an anion, with a Bader charge of -0.6, near the surface but with no covalent bond to it) + Cl (on 3 Mo)", "notation": "A star marks an atom that is bound to the rest of the solid, a dot a dangling bond, and (g) one molecule or atom in the gas.", "surface": "a free monolayer of MoS₂, with one top S in 16 missing.", "molecules": ["Cl₂, chlorine"], "series": [{"series": "A molecule breaks one of its bonds on a bare surface (the surface: a free monolayer of MoS₂, with one top S in 16 missing)", "what_changes": "the etchant", "here": "Cl₂"}, {"series": "A molecule breaks one of its bonds on a bare surface (the etchant: Cl₂)", "what_changes": "the surface and its site", "here": "a free monolayer of MoS₂, with one top S in 16 missing"}], "method": {"slab": "The sheet has the bulk crystal's lattice, and one atom is held so that it can't drift. For this record DFT relaxed all but the 1 held atoms of the slab's 47 (Mo₁₆S₃₁), in a periodic cell of 12.69 by 12.69 Å at 120° (1.40 nm²) that is 20 Å high. The cell's sides and the held atoms' places were set beforehand, with our DFT code, another plane-wave PAW code.", "dft": "Plane-wave PAW DFT in VASP 6.6.1, with a cutoff of 500 eV, a 2×2 mesh of k-points shifted from Γ by 0.5 and 0.5 of a step, Gaussian smearing of 0.01 eV and a dipole correction. Each gas is one molecule in a box, at the same cutoff. The PAW datasets are VASP's Cl_h, Mo_sv_GW and S_h, whose projectors are applied in real space on slabs. Structures were converged on r²SCAN+rVV10's own forces, to 0.03 eV/Å unless a doubt says otherwise, by our optimiser, in which a learned potential only chooses the next point. Each energy is then a single point from a fresh start, with its total moment held at a whole number. Where a closed shell on a slab had orbitals that polarise easily, or a narrow gap, a start with opposed moments was tried too, and a triplet if that won, if the gap was narrow or, in r²SCAN+rVV10, if one atom had filled and empty levels close together. A molecule with a small gap was tried at other total moments. Other methods began from r²SCAN+rVV10's moments, and on a slab kept an open shell's total. The lowest state is given, and that search can miss a lower one. The values in HSE06-D3(BJ), rev-vdW-DF2 and RPBE are such single points on r²SCAN+rVV10's structures, and not those methods' own minima or saddles. RPBE has no dispersion term, so can put a state that dispersion binds, as it does a large adsorbed molecule, far too high. Short launches in RPBE start each run, seed its spins, and print the charges of r²SCAN+rVV10's orbitals, which they then hold still. Their energies and forces, of which VASP can warn, aren't used. HSE06's exact exchange is on VASP's coarser grid (PRECFOCK = Fast), which by an estimate puts about 1% of such cases off by 0.02 to 0.05 eV, or over 10% of a small value.", "search": "Paths were searched with the potential PET-MAD (PET-MAD-S 1.6, learned from r²SCAN without spin), with D3(BJ) added. From 8 choices of reacting atoms it relaxed 101 poses with the bonds half made, tried to climb from 11 of them to saddles, and drove the bonds from 10 other starts, and found 11 paths, repeats included. The choices were of these sorts: with only Cl drawn to Mo; with Cl drawn to Mo and Cl to S; with Cl drawn to Mo and Cl to Mo. One of the lowest paths was then tried in DFT. A lower path, or another reaction altogether, may exist. Any barrier between the gas and the path's start wasn't searched for in DFT. Beside those counts, a second search from 28 new starts, with another learned potential, offered DFT no further path. The lowest product was sought from poses of the whole gas, and then by 212 relaxations in another learned potential, with the fragments set down at random sites or as in like cases' products. DFT relaxed 4 of the forms that those searches gave. The times that are listed leave out those searches' runs on the potentials.", "zero_point_terms": "They are harmonic, from the vibrations of 7 atoms at and around the reacting bonds, with all the others held. DFT's are from central differences of 0.03 Å, which soften the turning of an X–H, so that a free H₂'s or HF's reads up to about 200i cm⁻¹. "}, "known_errors": ["This sort of step hasn't been checked against measurements. Where 17 saddles from the same search were set against experiments, mostly for small molecules on silicon and metals, r²SCAN+rVV10's energy from the gas was off by 0.38 eV on average (70% of their mean size), and too low in 16. These checks, and any counts of repeated searches, are from calculations in our DFT code, another code. The quickest 26 of 28 steps that were searched afresh in both codes had the same sort of outcome, though in one a search found only a part of the path. Their r²SCAN+rVV10 barriers and other energies differed by a mean 0.018 eV (under 2%), and by at most 0.05 eV but for two reaction energies (0.13 and 0.28 eV), whose searches probably found different products. The other 2 weren't compared.", "In a random 44 steps with a whole barrier, a harder search from another seed moved that by a mean 0.04 eV (3%), and lowered no highest saddle by over 0.05 eV, but in two it found only a barrier 0.3 or 0.5 eV (5 or 48%) higher. Of eight with a partial or stray path, it lowered one by 1.05 eV (75% of those barriers' mean). Of 11 with no barrier, it gave a saddle in one. ", "Energies are electronic ones, extrapolated to no smearing, with no zero-point, thermal or entropy terms and no spin–orbit coupling. They hold for this slab and coverage, and the slab's size wasn't varied for this case."], "reacting_bonds": {"mechanism_searched": "One Cl–Cl bond parts. The halves were drawn towards open atoms of the surface, but are free to end anywhere, or to part further.", "site_and_mechanism": "with only Cl drawn to Mo", "bonds_to_break": ["Cl48–Cl49"], "pairs_that_the_search_drew_together": ["Mo20–Cl48"]}, "outcome": "No barrier was found along this path. DFT followed it downhill to the reacted state. It starts 0.30 eV below the reactants apart, with the gas's nearest atom 3.7 Å from one of the surface's.", "values": [{"quantity": "barrier from the path's start to its end", "definition": "No saddle was found, in r²SCAN+rVV10. The other methods didn't test that.", "eV": {"r²SCAN+rVV10": 0.0}}, {"quantity": "reaction energy", "definition": "The energy of the path's end less that of the reactants apart. It's negative where the step releases energy. The product is the minimum in which this path ends, and may not be the lowest.", "eV": {"r²SCAN+rVV10": -2.43, "HSE06-D3(BJ)": -2.51, "rev-vdW-DF2": -2.42, "RPBE": -1.24}, "agreement": "The slab's 3 methods with dispersion agree on the sign, and span 0.09 eV, or 4% of r²SCAN+rVV10's value. RPBE, without dispersion, has the same sign as r²SCAN+rVV10.", "zero_point_term_to_add_eV": {"r²SCAN+rVV10": 0.04}}], "notes": ["A separate search over sites and conformers found no product of this equation alone that lies more than 0.05 eV below this path's."], "states": {"about": "All of these are r²SCAN+rVV10's, unless a key names another method. An atom's number is its place in the cell, and a bonded neighbour is any atom within about 1.3 times the sum of the covalent radii, which at a saddle can be a mere contact. Energies count from the surface before the step, with any arriving gas far away. A slab's gap and edges are those of the whole thin slab at its k-points, surface states and underside included, so they aren't the material's own. Those points omit Γ, so they can overstate even the slab's gap, and serve only to compare states. Where a molecule has no bound empty level, its LUMO is a state of its box. The dipole is the whole cell's, and is positive where its positive end is on top. Bader's charges are from VASP's smooth valence density, in basins that critic2 found, and in tests lay up to 0.23 e from those of our DFT code (about 6% of Si's, and 10% of H's). ", "in_order": [{"state": "the surface before the step", "is": "a minimum", "bonded_neighbours_Å": {"Mo20": "S16 2.37, S4 2.39, S1 2.39, S33 2.39, S36 2.39"}, "bader_charges_e": {"Mo20": 1.14}, "gap_eV": {"r²SCAN+rVV10": 1.22, "HSE06-D3(BJ)": 1.68}, "band_edges_from_the_vacuum_eV": {"r²SCAN+rVV10": {"highest_filled": -6.07, "lowest_empty": -4.85}, "HSE06-D3(BJ)": {"highest_filled": -6.28, "lowest_empty": -4.6}}, "dipole_e_Å": 0.0}, {"state": "the arriving gas", "is": "a molecule of Cl₂", "lengths_Å": {"Cl48–Cl49": 1.99}, "bonded_neighbours_Å": {"Cl48": "Cl49 1.99", "Cl49": "Cl48 1.99"}, "bader_charges_e": {"Cl48": 0.0, "Cl49": 0.0}, "homo_lumo_gap_eV": {"r²SCAN+rVV10": 3.5, "HSE06-D3(BJ)": 4.8}}, {"state": "the path's start", "is": "no minimum, but the point from which DFT's free relaxation began, as the potential's search placed it", "energy_eV": -0.3, "lengths_Å": {"Cl48–Cl49": 2.01, "Mo20–Cl48": 4.23}}, {"state": "the path's end", "is": "a minimum", "energy_eV": -2.43, "lengths_Å": {"Cl48–Cl49": 2.89, "Mo20–Cl48": 2.47}, "bonded_neighbours_Å": {"Mo20": "S1 2.39, S33 2.39, S4 2.40, S36 2.40, S16 2.40, Cl48 2.47", "Cl48": "Mo32 2.46, Mo20 2.47, Mo31 2.47", "Cl49": "none"}, "bader_charges_e": {"Mo20": 1.29, "Cl48": -0.45, "Cl49": -0.57, "sum over the atoms from the gas": -1.02}, "gap_eV": {"r²SCAN+rVV10": 1.17, "HSE06-D3(BJ)": 1.56}, "dipole_e_Å": -0.73, "other_bonds_since_the_reactants": "Mo31–Cl48 and Mo32–Cl48 formed"}]}, "structures": {"about": "Positions in Å of the reacting groups and the atoms that hold them, with the vacuum along +z. The minima and saddles are r²SCAN+rVV10's. The slab is periodic in its plane, so two bonded atoms may be printed a cell apart.", "the path's start": "S1 -4.76 11.91 6.05; S4 -3.20 9.20 6.07; S16 -6.37 9.18 6.03; Mo20 -4.82 10.08 7.59; Mo31 -6.37 7.41 7.60; Mo32 -7.91 10.07 7.59; S33 -4.82 11.87 9.18; S36 -3.28 9.18 9.18; Cl48 -6.50 9.30 11.39; Cl49 -6.82 9.79 13.31", "the path's end": "S1 -4.76 11.91 6.05; S4 -3.18 9.19 6.06; S16 -6.35 9.19 6.10; Mo20 -4.75 10.11 7.63; Mo31 -6.35 7.33 7.61; Mo32 -7.95 10.11 7.63; S33 -4.76 11.93 9.18; S36 -3.17 9.18 9.17; Cl48 -6.35 9.18 9.26; Cl49 -6.36 11.00 11.50"}, "run_times": ["search for the step's paths with the learned potential PET-MAD and D3(BJ) (49 atoms): 531 s on 16 vCPUs (AMD EPYC).", "starts for a second search with the learned potential PET-MAD and D3(BJ) (49 atoms): 99 s on 8 vCPUs (AMD EPYC).", "searches for saddles and their ends with a learned potential, and not DFT (49 atoms): 18 s on one shared H100.", "r²SCAN+rVV10 relaxation in VASP, with the learned potential PET-MAD choosing the steps, 6 runs (47 to 49 atoms): 775 to 2,866 s each on 32 vCPUs (AMD EPYC, Intel Xeon).", "r²SCAN+rVV10 single point in VASP, after a rough start in RPBE, 8 runs (47 to 49 atoms): 1,168 to 2,541 s each on 32 vCPUs (AMD EPYC, Intel Xeon).", "r²SCAN+rVV10 relaxation of a molecule in VASP, with the learned potential PET-MAD choosing the steps (2 atoms): 92 s on 8 vCPUs (AMD EPYC).", "r²SCAN+rVV10 single point of a molecule in VASP, after a rough start in RPBE (2 atoms): 130 s on 8 vCPUs (AMD EPYC).", "r²SCAN+rVV10 search for saddles and their ends in VASP, with the learned potential PET-MAD choosing the steps (49 atoms): 3,175 s on 32 vCPUs (AMD EPYC).", "rev-vdW-DF2 single point of a molecule in VASP, after a rough start in RPBE (2 atoms): 137 s on 8 vCPUs (AMD EPYC).", "RPBE single point of a molecule in VASP, after a rough start in RPBE (2 atoms): 50 s on 8 vCPUs (AMD EPYC).", "HSE06-D3(BJ) single point of a molecule in VASP, after a rough start in RPBE (2 atoms): 31 s on 8 vCPUs (AMD EPYC).", "rev-vdW-DF2 single point in VASP, after a rough start in RPBE, 2 runs (47 to 49 atoms): 839 to 1,219 s each on 16 vCPUs (AMD EPYC).", "RPBE single point in VASP, after a rough start in RPBE, 2 runs (47 to 49 atoms): 544 to 866 s each on 16 vCPUs (AMD EPYC).", "HSE06-D3(BJ) single point in VASP, after a rough start in RPBE, 2 runs (47 to 49 atoms): 4,076 to 5,985 s each on 32 vCPUs (AMD EPYC).", "r²SCAN+rVV10 force constants by finite differences in VASP, 2 runs (47 to 49 atoms): 2,500 to 7,076 s each on 32 vCPUs (AMD EPYC).", "r²SCAN+rVV10 force constants by finite differences in VASP (2 atoms): 271 s on 8 vCPUs (AMD EPYC)."]}